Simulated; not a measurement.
{"formula": "Na2Zn(SeO4)2·2H2O", "space_group": "P-1", "property": "effective masses", "method": {"name": "r²SCAN without spin–orbit coupling or phonons, as the bare bands' conductivity masses, averaged over each edge's carriers at 300 K", "program": "The DFT code and BoltzTraP2 26.3.1", "known_error": "We have no test on bands as narrow as its holes', whose masses depend strongly on the functional, and whose real carriers often hop as small polarons, while in our tests the electrons' masses of 12 semiconductors were 8% off HSE06's."}, "notes": ["A carrier's mass is the harmonic mean over directions.", "The distance to the next band is the least at one k-point, among the states within 0.1 eV of the edge.", "Coordinates of k are in the reciprocal axes of the conventional cell.", "The remaining notes are on the crystal's structure and ground state.", "The gap in r²SCAN is typically 20 to 30% too narrow, by our tests."], "structure": {"cell": {"a": 5.543, "b": 5.935, "c": 7.137, "alpha": 108.23, "beta": 98.67, "gamma": 107.84}, "sites": [["Na", "2i", 0.3435, 0.7195, 0.25], ["Zn", "1a", 0, 0, 0], ["H", "2i", 0.0805, 0.1536, 0.7026], ["H", "2i", 0.1407, 0.124, 0.3893], ["Se", "2i", 0.3291, 0.6639, 0.7597], ["O", "2i", 0.0713, 0.9599, 0.271], ["O", "2i", 0.0819, 0.6595, 0.8664], ["O", "2i", 0.2847, 0.3635, 0.6277], ["O", "2i", 0.3486, 0.8297, 0.6155], ["O", "2i", 0.3994, 0.229, 0.0509]], "relaxed_in": "r²SCAN", "starting_structure": "a measured one from the Crystallography Open Database"}, "values": {"electron_mass_mₑ": 0.51, "electron_masses_by_direction_mₑ": {"at 10° from [011]": 0.5, "at 18° from [101]": 0.51, "at 12° from [110]": 0.53}, "electron_density_of_states_mass_mₑ": 0.5, "effective_density_of_conduction_states_at_300_K_per_cm3": 9e+18, "conduction_bottom_at": "Γ", "distance_to_the_next_conduction_band_eV": 1.41, "hole_mass_mₑ": 3.4, "hole_masses_by_direction_mₑ": {"at 16° from [1−1−1]": 1.9, "at 19° from the normal to the ac plane": 4.2, "at 14° from [101]": 8.8}, "hole_density_of_states_mass_mₑ": 3.7, "effective_density_of_valence_states_at_300_K_per_cm3": 1.8e+20, "valence_top_at": "zone-boundary point k = (0, 0.5, −0.5)", "distance_to_the_next_valence_band_eV": 0.12}, "ground_state": {"method": "r²SCAN", "program": "dft", "energy_above_hull_meV_per_atom": 0, "magnetic_order": "none"}, "run_times": {"this_property": ["r²SCAN single point with band energies, 5 runs (19 atoms, 48 k-points): from 10 s (bands at 299 k-points) to 16 s (bands at 320 k-points) on 16 vCPUs (AMD EPYC), summing to 64 s.", "BoltzTraP2, band interpolation and Boltzmann transport (19 atoms, 7 bands, 656 irreducible k-points): 10 s on 4 vCPUs (AMD EPYC).", "Together these used 18 vCPU-minutes."]}}